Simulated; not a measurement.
{"formula": "La2O3", "space_group": "P-3m1", "property": "a dopant's or impurity's charge states, levels and formation energy", "of": {"defect": "Cl on O's site", "site": ["O", "1a", 0, 0, 0]}, "series": ["Guests on O's site in La2O3 (P-3m1)", "Cl on O's site in different crystals"], "results": {"r²SCAN": {"method": {"name": "r²SCAN supercell at one k-point, searched from several starting structures in PBEsol, corrected for its size, and set against HSE06's band edges, with the energies of the states that are stable or nearly so from a larger supercell of 120 atoms", "program": "VASP 6.6.1 for the supercells and the alignment of the band edges, and our DFT code for the host's permittivities, gap in HSE06 and competing phases, with our own scripts for the search, the relaxations and the size correction", "known_error": "As it's run here, 16 levels of single donors were 0.12 eV from measured ones on average, or 39% of their mean depth. It gave no value for 4 more, which may be the harder ones. The tests of the method as it's run here weren't blind: the calculation, and our rules for which values count, were refined after results on those cases had been seen, though nothing was fitted to them. With earlier builds and no larger supercell, a blind test missed our pass mark on 20 donors, whose depths were 0.15 eV from measured ones on average (75% of the mean depth). Formation energies were checked only for 8 interstitial 3d metals in Si, and were 0.43 eV (16%) from measured ones on average, and mostly too low.", "formation_energies": "They are VASP's, all lowered by 0.14 eV, which is our DFT code's difference from it on single points at a charge of +1, each with its own elements. That is because VASP's PAW files here are lighter."}, "values": {"host_band_gap_in_HSE06_eV": 5.28, "stable_charges": [1, 0], "further_charges_may_be_stable": true, "transition_levels": [{"charges": "+1/0", "above_valence_band_eV": null, "below_conduction_band_eV": null}], "formation_energy_with_fermi_level_at_valence_band_top_eV": {"+1": -3.11, "0": null}, "formation_energy_with_fermi_level_in_mid_gap_eV": -0.47, "growth_for_these_energies": {"favours_the_defect": "most", "chemical_potentials_from_elements_at_0_K_eV": {"Cl": -4.38, "O": -6.12}, "in_equilibrium_with": ["elemental La", "solid LaOCl from the Materials Project"]}}, "bader_charges": {"method": "Bader's partition of r²SCAN's density in our DFT code, on VASP's structures and spins, in units of e. They are usually much smaller than formal charges.", "by_the_cell's_charge": {"+1": {"guest": -0.77, "atom_that_it_replaces": -1.44, "nearest_neighbours": [{"element": "La", "count": 6, "mean_charge": 2.08, "in_the_perfect_crystal": 2.09}, {"element": "O", "count": 6, "mean_charge": -1.36, "in_the_perfect_crystal": -1.37}]}}}, "second_code": {"method": "Our DFT code repeated the stable states in r²SCAN as single points on VASP's structures and spins, with its own PAW files and its own energies of the elements. It then searched each for a lower electronic state, with the spin free and the atoms held. The structures, the band edges, any change in a larger supercell and any hydrogen-like estimate are taken from the first calculation, so those aren't checked.", "formation_energy_from_the_elements_in_mid_gap": {"VASP_eV": 1.4, "dft_eV": 1.27, "difference_as_percent": -9.7}, "search_by_charge": {"+1": "It found no state more than 0.05 eV lower."}}}, "HSE06": {"method": {"name": "HSE06 supercell at one k-point, with the atoms relaxed from where r²SCAN left them after a search in PBEsol, and corrected for its size, with r²SCAN's changes of energy in a larger supercell of 120 atoms", "program": "Our DFT code, after the semilocal runs in VASP 6.6.1, with our own scripts for the search, the relaxations and the size correction", "known_error": "As it's run here, 19 levels of single donors were 0.10 eV from measured ones on average, or 32% of their mean depth. It gave no value for 1 more, which may be the harder ones. The tests of the method as it's run here weren't blind: the calculation, and our rules for which values count, were refined after results on those cases had been seen, though nothing was fitted to them. With an earlier build of VASP, no larger supercell and the atoms held, a blind test missed our pass mark on 20 donors, whose depths were 0.13 eV from measured ones on average (59% of the mean depth)."}, "values": {"host_band_gap_eV": 5.23, "stable_charges": [1, 0], "further_charges_may_be_stable": true, "transition_levels": [{"charges": "+1/0", "above_valence_band_eV": 4.83, "below_conduction_band_eV": 0.4, "doubt": "One of its states may have a widely spread carrier, so it is less sure"}]}}, "DD-RSH-CAM": {"method": {"name": "DD-RSH-CAM supercell at one k-point, with the atoms relaxed from where r²SCAN left them after a search in PBEsol, and corrected for its size, with r²SCAN's changes of energy in a larger supercell of 120 atoms", "program": "Our DFT code, after the semilocal runs in VASP 6.6.1, with our own scripts for the search, the relaxations and the size correction", "known_error": "As it's run here, 20 levels of single donors were 0.15 eV from measured ones on average, or 50% of their mean depth, and mostly too deep. The tests of the method as it's run here weren't blind: the calculation, and our rules for which values count, were refined after results on those cases had been seen, though nothing was fitted to them. With an earlier build of VASP, no larger supercell and the atoms held, a blind test missed our pass mark on 17 donors, whose depths were 0.19 eV from measured ones on average (79% of the mean depth)."}, "values": {"host_band_gap_eV": 6.23, "stable_charges": [1, 0], "further_charges_may_be_stable": true, "transition_levels": [{"charges": "+1/0", "above_valence_band_eV": 5.53, "below_conduction_band_eV": 0.7, "doubt": "One of its states may have a widely spread carrier, so it is less sure"}]}}}, "agreement": "The functionals r²SCAN, HSE06 and DD-RSH-CAM agree that this defect can turn positive (a donor level), and that it is stable at a charge of +1 and 0. A level counts here however deep it is, and needn't dope the crystal. Further charges may be stable in each. The one level that can be compared is (+1/0): HSE06 and DD-RSH-CAM put it 92% and 89% of the way up their gaps, and differ by 3% of the gap. Levels that aren't settled in r²SCAN are left out of this comparison, and may differ more. These results aren't independent: the hybrids start from r²SCAN's structures and spins, or from each other's, and try no other charge, and r²SCAN takes HSE06's band edges.", "formation_energy_from_the_elements_in_mid_gap": {"about": "The guest comes from its element at 0 K, and any atom that it replaces returns to its own, so no compound limits their chemical potentials. The Fermi level is in the middle of HSE06's gap, and each method has its own lowest charge there. The elements have r²SCAN's structures and magnetic orders in each method, but for weak moments and moves worth under 0.05 eV, and any change that r²SCAN found in a larger supercell is added in each. Unless it's noted otherwise, the r²SCAN and rev-vdW-DF2 values are VASP's, shifted by our DFT code's difference from it on single points in r²SCAN. The HSE06 value comes from the same code and supercells as its levels, with no dispersion forces. The rev-vdW-DF2 value comes from single points in VASP on r²SCAN's structures and spins, at each charge within 0.5 eV of the lowest in r²SCAN. HSE06's and rev-vdW-DF2's formation energies haven't been checked against measurements.", "r²SCAN": {"program": "VASP, shifted towards our DFT code", "charge": 1, "energy_eV": 1.27}, "HSE06": {"program": "our DFT code", "charge": 1, "energy_eV": 1.12, "by_charge_with_fermi_level_at_valence_band_top_eV": {"+1": -1.5, "0": 3.34}}, "rev-vdW-DF2": {"program": "VASP, shifted towards our DFT code", "charge": 1, "energy_eV": 1.41}, "agreement": {"on_the_sign": "they agree", "spread_eV": 0.29, "spread_as_percent_of_the_mean_size": 23}}, "explaining_quantities": {"about": "These are for the first supercell, and the charges that came out stable, except those whose energy is only an estimate. Each functional relaxes from the last one's structure, and stops once it's predicted to gain under 8 meV more (16 in r²SCAN, after its first step), so distances may be a few hundredths of an Å off its own minimum, or still the last one's. One k-point can split bonds that should be equal, by as much as 6% for a soft centre in a narrow gap, and so a splitting of that size doesn't show a real distortion. A guest's move off its site may be false too. Orbitals are Kohn–Sham ones at the supercell's one k-point, which misses the band edges, and count from that functional's own valence-band top with no correction for the cell's charge, so they aren't transition levels. The nearest atoms needn't all be bonded.", "host_band_edges_on_r²SCAN's_structure_with_the_mean_potentials_aligned": {"r²SCAN": {"valence_band_top_eV": 0.0, "conduction_band_bottom_eV": 4.24}, "HSE06": {"valence_band_top_eV": -0.69, "conduction_band_bottom_eV": 4.59}}, "host_static_permittivity_in_r²SCAN_principal_values": [26.0, 26.0, 26.7], "r²SCAN": {"moments_and_shares": "within VASP's atomic spheres", "nearest_atoms_of_the_replaced_atom_Å": {"La": [2.73, 2.73, 2.73, 2.73, 2.73, 2.73], "O": [3.14, 3.14, 3.14, 3.14, 3.14, 3.14]}, "by_charge": {"+1": {"nearest_atoms_Å": {"La": [2.92, 2.92, 2.92, 2.92, 2.92, 2.92], "O": [3.12, 3.12, 3.12, 3.13, 3.12, 3.12]}, "guest_off_its_site_Å": 0.0, "largest_move_of_a_host_atom_Å": 0.19, "the_cell's_moment_μB": 0, "highest_filled_orbital": {"eV": -0.04, "percent_on_the_guest": 0}, "lowest_empty_orbital": {"eV": 4.34, "percent_on_the_guest": 0}}}}, "HSE06": {"moments_and_shares": "Hirshfeld's and Voronoi's, in our DFT code", "nearest_atoms_of_the_replaced_atom_Å": {"La": [2.73, 2.73, 2.73, 2.73, 2.73, 2.73], "O": [3.14, 3.14, 3.14, 3.14, 3.14, 3.14]}, "by_charge": {"+1": {"nearest_atoms_Å": {"La": [2.91, 2.91, 2.91, 2.91, 2.91, 2.91], "O": [3.12, 3.12, 3.12, 3.13, 3.12, 3.13]}, "guest_off_its_site_Å": 0.0, "largest_move_of_a_host_atom_Å": 0.19, "the_cell's_moment_μB": 0, "highest_filled_orbital": {"eV": -0.04, "percent_on_the_guest": 0}, "lowest_empty_orbital": {"eV": 5.39, "percent_on_the_guest": 1}}, "0": {"nearest_atoms_Å": {"La": [2.9, 2.9, 2.92, 2.92, 2.94, 2.94], "O": [3.09, 3.09, 3.13, 3.13, 3.13, 3.13]}, "guest_off_its_site_Å": 0.0, "largest_move_of_a_host_atom_Å": 0.23, "the_cell's_moment_μB": 1, "moment_on_the_guest_μB": 0.0, "highest_filled_orbital": {"eV": 4.12, "percent_on_the_guest": 0}, "lowest_empty_orbital": {"eV": 5.33, "percent_on_the_guest": 1}}, "-1": {"is_settled": false, "nearest_atoms_Å": {"La": [2.89, 2.89, 2.93, 2.93, 2.96, 2.96], "O": [3.07, 3.07, 3.12, 3.12, 3.13, 3.14]}, "guest_off_its_site_Å": 0.0, "largest_move_of_a_host_atom_Å": 0.27, "the_cell's_moment_μB": 0, "highest_filled_orbital": {"eV": 4.28, "percent_on_the_guest": 0}, "lowest_empty_orbital": {"eV": 5.42, "percent_on_the_guest": 1}}}}, "DD-RSH-CAM": {"moments_and_shares": "Hirshfeld's and Voronoi's, in our DFT code", "nearest_atoms_of_the_replaced_atom_Å": {"La": [2.73, 2.73, 2.73, 2.73, 2.73, 2.73], "O": [3.14, 3.14, 3.14, 3.14, 3.14, 3.14]}, "by_charge": {"+1": {"nearest_atoms_Å": {"La": [2.92, 2.92, 2.92, 2.92, 2.92, 2.92], "O": [3.13, 3.13, 3.13, 3.13, 3.13, 3.13]}, "guest_off_its_site_Å": 0.0, "largest_move_of_a_host_atom_Å": 0.19, "the_cell's_moment_μB": 0, "highest_filled_orbital": {"eV": -0.04, "percent_on_the_guest": 0}, "lowest_empty_orbital": {"eV": 6.43, "percent_on_the_guest": 1}}, "0": {"nearest_atoms_Å": {"La": [2.91, 2.91, 2.92, 2.92, 2.95, 2.95], "O": [3.09, 3.09, 3.13, 3.13, 3.13, 3.13]}, "guest_off_its_site_Å": 0.0, "largest_move_of_a_host_atom_Å": 0.23, "the_cell's_moment_μB": 1, "moment_on_the_guest_μB": 0.0, "highest_filled_orbital": {"eV": 4.46, "percent_on_the_guest": 0}, "lowest_empty_orbital": {"eV": 6.35, "percent_on_the_guest": 1}}, "-1": {"is_settled": false, "nearest_atoms_Å": {"La": [2.9, 2.9, 2.93, 2.93, 2.96, 2.96], "O": [3.07, 3.07, 3.12, 3.12, 3.14, 3.14]}, "guest_off_its_site_Å": 0.0, "largest_move_of_a_host_atom_Å": 0.27, "the_cell's_moment_μB": 0, "highest_filled_orbital": {"eV": 4.65, "percent_on_the_guest": 0}, "lowest_empty_orbital": {"eV": 6.47, "percent_on_the_guest": 1}}}}}, "structure": {"host": {"relaxed_in": "r²SCAN", "relaxed_by": "our DFT code", "cell": {"a": 3.935, "c": 6.127}, "sites": [["La", "2d", "1/3", "2/3", 0.2462], ["O", "1a", 0, 0, 0], ["O", "2d", "1/3", "2/3", 0.6461]], "starting_structure": "a calculated one from the Materials Project"}, "defect_in_r²SCAN": {"supercell_vectors_Å": [[7.871, 0.0, -6.127], [-3.935, 6.816, -6.127], [3.935, 6.816, 6.127]], "the_16_nearest_atoms_from_the_guest_by_charge_Å": {"+1": [["La", 0.02, 2.41, 1.64], ["La", -0.02, -2.41, -1.64], ["La", -2.08, 1.23, -1.64], ["La", 2.1, 1.19, -1.64], ["La", 2.08, -1.22, 1.64], ["La", -2.1, -1.19, 1.64], ["O", -1.9, 1.12, 2.22], ["O", 1.9, -1.12, -2.22], ["O", -1.92, -1.08, -2.21], ["O", 0.02, 2.2, -2.22], ["O", 1.92, 1.08, 2.22], ["O", -0.02, -2.2, 2.22], ["O", -3.86, -0.01, -0.02], ["O", 1.93, 3.35, -0.02], ["O", 3.86, 0.0, 0.02], ["O", -1.93, 3.35, 0.02]]}}}, "notes": {"on all the methods": ["Charges from +1 to −1 were calculated, in a supercell of 60 atoms whose images lie 10.0 Å apart. There, at one mean-value k-point, away from Γ, VASP relaxed 48 defect structures with PBEsol, and then, with r²SCAN, the best at each charge that the defect held. A relaxation stops, often at its first step in the second functional, once it is predicted to gain under 4 meV more in the first or 8 meV in the second (16 after its first step), and that gain is counted. One that runs out of steps may have up to 50 meV left. The size correction (after Kumagai and Oba) uses a static permittivity of 26 to 27 by axis. Of the structures in PBEsol, 28 began from random distortions on the reported site, at charges of +1, 0 and −1, and twelve of these came to no usable end. Where PBEsol left other forms near the best there, the lowest few were relaxed in r²SCAN too. That stage found no clearly lower state that is counted. Each of two sites of O had its own search through the charges. The numbers here are for the site O1, on which the defect costs least in PBEsol at a charge of +1.", "Much of the conduction-band bottom lies on La, whose 4f levels r²SCAN misplaces, so the defect's levels are less sure than usual. At a charge of −1 the extra electrons spread widely from each of the search's usual starting structures that settled in PBEsol, whose conduction band lies too low. So four distorted starting structures were relaxed again at a k-point where that band lies 0.05 eV higher. None gave a settled structure with those electrons localised in the gap. A DX centre isn't ruled out.", "The levels on the other site are only for information, and are from r²SCAN's energies in the first supercell, counted from HSE06's valence-band top. On O2 it costs 1.45 eV more in mid-gap, and has (+1/−1) unsettled at 4.71 eV. So a lower state on another site may have been missed.", "Only the nearest neighbours are listed, so longer bonds may be left out.", "An element's sites are numbered in the order in which the structure lists them.", "Every value leaves out spin–orbit coupling, which in r²SCAN hardly changes the host's gap.", "The host was relaxed with its symmetry kept. On a coarser k-mesh that both codes took, VASP's gap with the supercell's PAW files differs from our DFT code's in HSE06 by +0.012 eV (+0.2%), and in DD-RSH-CAM by +0.013 eV (+0.2%).", "DD-RSH-CAM's share of exact exchange comes from the electronic permittivity in r²SCAN, and wasn't made self-consistent. Fitted to the screening in the random-phase approximation on r²SCAN's bands, its inverse range is 1.44 Å⁻¹.", "The search can still miss a lower structure. In 91 settled defects of a random sample, twelve further random starting structures at each charge that they held lowered the least energy at some Fermi level by over 0.1 eV in 11, in r²SCAN's first supercell. The median of those falls was 0.4 eV (17% of the gap), and the largest 1.9 eV. Counting unstable charges too, 27 of 424 states fell by over 0.1 eV. This record's values include no such further random structures.", "To scale any error here, 0.1 eV is 1.9% of this crystal's gap in HSE06. The tests and other runs of ours that the methods' notes cite mostly used earlier builds of the programs."], "on r²SCAN": ["Aligned by the mean electrostatic potential, HSE06's valence-band top lies 0.69 eV below r²SCAN's, and its conduction-band bottom 0.35 eV above r²SCAN's, whose gap is 4.24 eV with the supercell's settings. Unless it is said below, a deep level stays put while those edges move, so its depth changes by that edge's shift.", "With r²SCAN, VASP also relaxed the states that are stable or nearly so in a larger supercell, of 120 atoms whose images lie 13.6 Å apart, and corrected them likewise. That changed their energies by +0.08 eV at +1. The results include those changes, while the structures are the first cell's. Any other charge takes the change of the nearest one that was repeated. Counting from the valence-band top, the first cell alone gave (+1/0) not settled.", "The level (+1/0) isn't settled: at a charge of 0, the search for a trapped electron found, as its lowest, one that has at most a quarter of its orbital on any one atom, and whose depth this method can't give. It isn't known whether the defect can turn negative.", "At a charge of +1, it has 6 La at 2.92 Å and 6 O at 3.12 Å, where O had 6 La at 2.73 Å and 6 O at 3.14 Å.", "These further numbers aren't settled. A state at a charge of 0 isn't counted, since a carrier might trap itself more deeply. If it is counted, then by r²SCAN's own states, at +1, 0 and −1, (+1/0) lies 0.52 eV below the conduction-band bottom. At a charge of 0 the search for a trapped electron found one that is bound by 0.51 eV, but only 15% of it lies on its leading atom. The distortion that traps the electron costs 0.86 eV, so that its light would peak at 3.91 eV.", "These numbers aren't settled, and are only for information. With the Fermi level at the valence-band top, the formation energy came out at 2.15 eV or less at a charge of 0. A bound isn't a run's energy, but that of the next charge with a weakly bound carrier added.", "Cl₂ and O₂ are taken as no richer than at 1000 K and 1 bar, and all else is at 0 K. With the Fermi level less than 3.11 eV above the valence-band top its energy is below zero, so it would form until it had pushed the Fermi level back.", "HSE06 often makes so wide a gap too narrow, by a few tenths of an eV or, in the widest, by over 2 eV, so levels may lie further from one edge or both than is given, and one just inside the true gap may be missed. The edges' error also passes into the formation energies of charged states, and of those with a shallow or localised carrier.", "The chemical potentials rest on energies at 0 K in r²SCAN, by our DFT code, of the elements, the host and any competing phases, each relaxed within its symmetry and searched for lower magnetic states in small cells. Those phases were picked from lists of known and predicted crystals by earlier calculations and learned potentials' estimates, so one may have been missed. Unmeasured cells that seem to be only the host with a little of the guest weren't counted."], "on HSE06": ["Our DFT code then relaxed the perfect cell and three of the defect's structures in HSE06, on the same lattice. The perfect cell's atoms moved by up to 0.01 Å, which gained 0.01 eV, and the defect's structures were given the same moves beforehand. The valence-band top and the gap of 5.23 eV are HSE06's by our DFT code for the crystal's own cell, whose atoms were relaxed likewise, but on a k-mesh and with its symmetry kept. That narrowed the gap by 0.05 eV.", "A carrier that is widely spread in r²SCAN isn't shown to be localised in the hybrid. Such an electron's level is less sure.", "A charge of −1 isn't counted, since its last carriers may belong to the host, and stay near the defect only in so small a cell. But it may be a real state of the defect.", "At each structure's end our DFT code searched for a lower electronic state, with the net spin free. The atoms were held in that search, so it can miss a state that is lower only once they have moved. For the states that count it found none more than 0.03 eV lower.", "With r²SCAN, VASP also relaxed the states that are stable or nearly so in a larger supercell, of 120 atoms whose images lie 13.6 Å apart, and corrected them likewise. That changed their energies by +0.08 eV at +1. HSE06 wasn't run in that cell, and its energies at those charges are given the same changes. Any other charge takes the change of the nearest one that was repeated.", "As the Fermi level rises through the gap, the defect's charge seems to go from +1 to 0, then −1. (+1/0) lies 4.83 eV above the valence-band top and 0.40 eV below the conduction-band bottom. (0/−1) isn't settled, and came out 4.93 eV above the valence-band top and 0.30 eV below the conduction-band bottom.", "Counting from the valence-band top, the study from r²SCAN's energies, in HSE06's gap of 5.28 eV on r²SCAN's structure, has (+1/0) not settled.", "At a charge of +1, it has 6 La at 2.91 Å and 6 O at 3.12 Å, where O had 6 La at 2.73 Å and 6 O at 3.14 Å. At a charge of 0, with one unpaired electron and 71% of the atoms' spin on six La, it has 6 La at 2.90 to 2.94 Å and 6 O at 3.09 to 3.13 Å, where O had 6 La at 2.73 Å and 6 O at 3.14 Å. At a charge of −1, it has 6 La at 2.89 to 2.96 Å and 6 O at 3.07 to 3.14 Å, where O had 6 La at 2.73 Å and 6 O at 3.14 Å.", "The defect's own relaxation in HSE06 gained 0.02 eV at +1, 0.01 eV at 0 and 0.02 eV at −1. At a charge of 0 the hybrid started from a structure that may spread the electron too far in so polar a crystal, so its level may be deeper.", "The following capture's numbers are only for information, and aren't settled, since a carrier has a wide orbital, which so small a cell confines. At a charge of 0 the defect can capture a hole from the valence-band top, which frees 4.83 eV. The atoms then move, by 2.6 amu^½ Å in mass-weighted distance, and give 0.94 eV to phonons, so the emission peaks at 3.90 eV. Of that relaxation, 0.30 eV is the correction for the cell's size, mostly for the ions' polarisation beyond it. The motion and its forces are only those within the cell. By the forces that set off that motion, the phonons' mean energy is 52 meV, and so the Huang–Rhys factor is 18. That makes the band 0.52 eV wide at half its height in the cold, and 0.60 eV at 300 K. The two states' parabolas cross 4.1 eV up, which is the classical barrier to capture without light. Any error in HSE06's gap passes into these energies.", "HSE06 often makes so wide a gap too narrow, by a few tenths of an eV or, in the widest, by over 2 eV, so levels may lie further from one edge or both than is given, and one just inside the true gap may be missed."], "on DD-RSH-CAM": ["Our DFT code then relaxed the perfect cell and three of the defect's structures in DD-RSH-CAM, on the same lattice. The perfect cell's atoms moved by up to 0.01 Å, which gained 0.03 eV, and the defect's structures were given the same moves beforehand. The valence-band top and the gap of 6.23 eV are DD-RSH-CAM's by our DFT code for the crystal's own cell, whose atoms were relaxed likewise, but on a k-mesh and with its symmetry kept. That narrowed the gap by 0.07 eV. DD-RSH-CAM's share of exact exchange falls from 100% at short range to 22% at long range, which is the inverse of the crystal's electronic permittivity, and is half way between at 0.3 Å.", "A carrier that is widely spread in r²SCAN isn't shown to be localised in the hybrid. Such an electron's level is less sure.", "A charge of −1 isn't counted, since its last carriers may belong to the host, and stay near the defect only in so small a cell. But it may be a real state of the defect.", "At each structure's end our DFT code searched for a lower electronic state, with the net spin free. The atoms were held in that search, so it can miss a state that is lower only once they have moved. For the states that count it found none more than 0.03 eV lower.", "With r²SCAN, VASP also relaxed the states that are stable or nearly so in a larger supercell, of 120 atoms whose images lie 13.6 Å apart, and corrected them likewise. That changed their energies by +0.08 eV at +1. DD-RSH-CAM wasn't run in that cell, and its energies at those charges are given the same changes. Any other charge takes the change of the nearest one that was repeated.", "As the Fermi level rises through the gap, the defect's charge seems to go from +1 to 0, then −1. (+1/0) lies 5.53 eV above the valence-band top and 0.70 eV below the conduction-band bottom. (0/−1) isn't settled, and came out 5.62 eV above the valence-band top and 0.62 eV below the conduction-band bottom.", "Counting from the valence-band top, the study from r²SCAN's energies, in HSE06's gap of 5.3 eV, has (+1/0) not settled.", "At a charge of +1, it has 6 La at 2.92 Å and 6 O at 3.13 Å, where O had 6 La at 2.73 Å and 6 O at 3.14 Å. At a charge of 0, with one unpaired electron and 70% of the atoms' spin on six La, it has 6 La at 2.91 to 2.95 Å and 6 O at 3.09 to 3.13 Å, where O had 6 La at 2.73 Å and 6 O at 3.14 Å. At a charge of −1, it has 6 La at 2.90 to 2.96 Å and 6 O at 3.07 to 3.14 Å, where O had 6 La at 2.73 Å and 6 O at 3.14 Å.", "The defect's own relaxation in DD-RSH-CAM gained 0.02 eV at +1, 0.01 eV at 0 and 0.03 eV at −1. At a charge of 0 the hybrid started from a structure that may spread the electron too far in so polar a crystal, so its level may be deeper.", "The following capture's numbers are only for information, and aren't settled, since a carrier has a wide orbital, which so small a cell confines. At a charge of 0 the defect can capture a hole from the valence-band top, which frees 5.53 eV. The atoms then move, by 2.7 amu^½ Å in mass-weighted distance, and give 1.00 eV to phonons, so the emission peaks at 4.53 eV. Of that relaxation, 0.31 eV is the correction for the cell's size, mostly for the ions' polarisation beyond it. The motion and its forces are only those within the cell. By the forces that set off that motion, the phonons' mean energy is 54 meV, and so the Huang–Rhys factor is 19. That makes the band 0.55 eV wide at half its height in the cold, and 0.62 eV at 300 K. The two states' parabolas cross 5.1 eV up, which is the classical barrier to capture without light. Any error in DD-RSH-CAM's gap passes into these energies.", "In our tests on oxides of Zn, Cd or main-group metals, DD-RSH-CAM's gap was usually wider than the measured one, in nine of them by 0.7 eV on average. So this gap may be too wide, and levels may lie nearer one edge or both than is given."]}, "run_times": ["HSE06 single point, with a search for lower states, in our DFT code (60 atoms): 315 s on 8 vCPUs (AMD EPYC).", "HSE06 relaxation, with a search for lower states, in our DFT code (60 atoms): 194 s on 8 vCPUs (AMD EPYC).", "HSE06 band edges of the host in our DFT code (5 atoms): 12 s on 16 vCPUs (AMD EPYC).", "HSE06 relaxation of the host's own cell in our DFT code (5 atoms): 23 s on 8 vCPUs (AMD EPYC).", "HSE06 band edges of the host in our DFT code (5 atoms): 26 s on 8 vCPUs (AMD EPYC).", "HSE06 relaxation, with a search for lower states, in our DFT code, 3 runs (60 atoms): 15 to 23 s each on one H200.", "DD-RSH-CAM single point, with a search for lower states, in our DFT code (60 atoms): 382 s on 8 vCPUs (AMD EPYC).", "DD-RSH-CAM relaxation, with a search for lower states, in our DFT code (60 atoms): 399 s on 8 vCPUs (AMD EPYC).", "DD-RSH-CAM band edges of the host in our DFT code (5 atoms): 14 s on 16 vCPUs (AMD EPYC).", "DD-RSH-CAM relaxation of the host's own cell in our DFT code (5 atoms): 40 s on 8 vCPUs (Intel Xeon).", "DD-RSH-CAM band edges of the host in our DFT code (5 atoms): 98 s on 8 vCPUs (Intel Xeon).", "DD-RSH-CAM relaxation, with a search for lower states, in our DFT code, 3 runs (60 atoms): 22 to 31 s each on one H200.", "HSE06 single point, with a search for lower states, in our DFT code (60 atoms): 11 s on one H200.", "DD-RSH-CAM single point, with a search for lower states, in our DFT code (60 atoms): 12 s on one H200.", "HSE06 single point of a reference in our DFT code, 2 runs (2 atoms): 6 to 10 s each on 8 vCPUs (AMD EPYC).", "r²SCAN single point, with a search for lower states, in our DFT code, 2 runs (60 atoms): 45 to 83 s each on 8 vCPUs (AMD EPYC, Intel Xeon).", "r²SCAN single point of a reference in our DFT code, 2 runs (2 atoms): 4 to 9 s each on 8 vCPUs (AMD EPYC)."]}